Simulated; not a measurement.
{"fragment": "HF", "formula": "HF", "covered_by": "F*, 24 in the cell, or 15.7 a nm²", "face": "TaSi₂(10-12)", "about": "Part of a network of reactions for the thermal atomic layer deposition of TaSi2 on itself. The slab was cut from the crystal at rev-vdW-DF2's lattice (a = 4.800, c = 6.586 Å), and is 7.6 Å thick, with its lowest 52% of atoms held and Si outermost. In rev-vdW-DF2 it had the lowest surface energy of 24 endings of 6 low-index faces that aren't polar, each in its smallest cell, at chemical potentials midway between those of the film's equilibria with its two neighbouring solids. In rev-vdW-DF2's tests of this slab with Cl, CO and an adatom, a finer k-mesh than the energies' moved an energy of adsorption by up to 0.009 eV (0.6%), a wider cell (where the site was the same) by 0.01 eV (0.7%), and more held layers by 0.06 eV (3.8%), where the percentages are of those energies' mean size.", "method": "Plane-wave PAW DFT in our DFT code. rev-vdW-DF2 made the structures and vibrations, from starts that learned potentials proposed, and r²SCAN+rVV10, optB88-vdW and RPBE are single points on those structures. optB88-vdW is close kin to rev-vdW-DF2, so their agreement shows little. RPBE has no dispersion, so it binds large fragments too weakly, to the slab and to each other. A star marks what is adsorbed. Energies are electronic, with no zero-point energy unless they say so. PET-MAD ran with D3 dispersion. The slab is Ta27Si60, with its lowest 45 atoms held, in a cell of 1.53 nm² by 25 Å, with a dipole correction. Its k-mesh is 2×2 shifted for structures and 3×3 shifted for energies, which are extrapolated from a Gaussian smearing of 0.2 eV. Each energy had a search for lower electronic states. rev-vdW-DF2's also tested for a magnet, and the other methods have spin only where it found one. In a bond or a structure the slab's atoms are marked (s) and the layer's (l), and z is from the slab's highest atom under the layer alone. Atoms count as bonded within 1.22 times the sum of their covalent radii plus 0.1 Å, and hollows of different stacking aren't told apart. Wavenumbers are with the slab held still, so by the reduced mass the stretch of a bond to one of its atoms is too low, by up to about half where that atom is much the lighter. The layer is held still too, so the stretch of a heavy atom's bond to one of its light atoms can be several times too low. The layer's copies are spectators, and whatever the equation names is added to them. Every structure has that same count, which stay whole on the slab but are arranged anew, and its energy is taken against the layer alone, as its own search arranged it, which needn't be the lowest way. What is added can squeeze the spectators into the rest of a small cell, which can cost more than on a wide face at this coverage. Only a metal atom that is added, bare or in a complex, may bond to spectators, and not if one of its ligands is their like. Any other bond to one counts as another species, and so as another step. Whether such a layer would form, or last at a process's temperature, isn't tested here.", "the_layer_alone_in_rev-vdW-DF2": {"copies_by_their_bonds": {"F to 1 Si": 12, "F to 1 Si and 1 Ta": 11, "F to 2 Si": 1}, "it_rebuilds_the_face": "It moves atoms of the slab by up to about 1.8 Å."}, "known_errors": ["Against 9 binding energies of H, O and small molecules on Ru, Rh and Ir, derived from measurements, the mean absolute error was 0.33 eV (29% of the mean size) in rev-vdW-DF2, 0.49 (43%) in r²SCAN+rVV10, 0.33 (29%) in optB88-vdW and 0.29 (25%) in RPBE. In rev-vdW-DF2, all of them were too strong. RPBE's error is mostly that of NH₃ and two alkanes, which it binds too weakly or not at all. In rev-vdW-DF2, 7 differences between them of over 0.2 eV (0.61 on average) were 25% off, and 100% had the right sign. So rev-vdW-DF2 missed our pass mark (0.2 eV and 25%, with differences under 50% off and 85% right in sign). Trends between faces are barely tested. No measured case had a halogen, a precursor or a large ligand, or was on Mo or a compound.", "That check is of clean faces. Among spectators only two values were checked, water's binding among O on Ru and CO's barrier to burning among O on Rh (with 0.44 of a layer, against the measured 0.5), and the mean absolute error was 0.18 eV (20% of the mean size) in rev-vdW-DF2, 0.33 (37%) in r²SCAN+rVV10, 0.18 (21%) in optB88-vdW and 0.27 (30%) in RPBE. These are too few for a pass.", "A lower arrangement may exist. A fragment that is no step's reactant has seldom had such a start.", "Of 161 random states and tops on covered faces, a search twice as long from another seed found one lower by over 0.1 eV for 29 (18%), by 1.12 eV at most, and only a higher one for 25. It found one for 1 of the 2 that had none.", "In 14 random cases with no spin in the narrower cells, VASP's r²SCAN+rVV10 gave the saddles' heights over their two ends within 0.008 eV of this program's on average (1.0% of their mean size), and 0.04 eV at worst."], "search": "The learned potential PET-MAD relaxed 118 starts, and then 64 changes to the lowest. Some were set aside, as one of the slab's atoms left its site (15 starts); it bonded to a spectator (8 starts); it broke up (8 starts); a spectator rose out of contact with the slab (3 starts). Another learned potential relaxed the lowest again. DFT relaxed 5 of the proposed structures.", "reaction": "HF(g) → HF*", "its_energy_eV": {"covered": {"rev-vdW-DF2": -0.25, "r²SCAN+rVV10": -0.32, "optB88-vdW": -0.29, "RPBE": 0.02, "range": "0.34 eV, 155% of their mean size (0.07 eV without RPBE)", "signs": "too near zero to tell"}, "clean": {"rev-vdW-DF2": -0.22, "r²SCAN+rVV10": -0.23, "optB88-vdW": -0.24, "RPBE": -0.07}}, "rise_from_the_clean_face_eV": {"rev-vdW-DF2": -0.03, "r²SCAN+rVV10": -0.09, "optB88-vdW": -0.05, "RPBE": 0.1, "range": "0.19 eV, of values near zero (0.06 eV without RPBE)", "signs": "differ, but only by RPBE's"}, "in_rev-vdW-DF2": {"bonded": "no bond to the slab", "bonded_on_the_clean_face": "no bond to the slab", "bonds_to_the_slab_Å": "none, and the nearest contact is 2.96 Å", "own_bonds_Å": {"F1–H2": 0.94}, "bader_charge_e": -0.01, "bader_charges_e": {"F1": -0.72, "H2": 0.71}, "work_function_eV": {"the_layer_alone": 6.28, "with_it": 6.37}, "wavenumbers_cm-1": "33 83 153 419 489 3730", "to_the_nearest_spectators_Å": ["H2–F(l) 1.77", "F1–F(l) 2.80", "F1–F(l) 3.02"], "structure_Å": "F1 0.00 0.00 1.45; H2 -0.25 -0.83 1.08; F(l) -0.57 -1.98 -0.23; F(l) 1.62 2.10 0.56; F(l) -0.68 2.94 1.28"}, "notes_on_the_results": {"doubts": ["HF*, with the layer, moves an atom of the slab by about 1.97 Å, so it doesn't simply lie on the face as that was cut."]}, "run_times": ["a search for a fragment's layers with the learned potential PET-MAD (123 atoms): 4,101 s on 16 vCPUs (AMD EPYC).", "anneals by molecular dynamics, and relaxations with a learned potential, and not DFT (111 atoms): 147 s on one shared H100.", "relaxations with a learned potential, and not DFT, 2 runs (111 to 113 atoms): 1 to 2 s each on one shared H100.", "rev-vdW-DF2 relaxation of a slab in our DFT code, 10 runs (111 to 113 atoms): 88 to 607 s each on 16 vCPUs (AMD EPYC, Intel Xeon).", "rev-vdW-DF2 single point on a slab in our DFT code, with a search for lower electronic states, 6 runs (111 to 113 atoms): 29 to 772 s each on 16 vCPUs (AMD EPYC, Intel Xeon).", "a search for a fragment's poses with the learned potential PET-MAD (89 atoms): 133 s on 16 vCPUs (AMD EPYC).", "a search for a fragment's poses among spectators with the learned potential PET-MAD (113 atoms): 861 s on 16 vCPUs (AMD EPYC).", "r²SCAN+rVV10 single point on a slab in our DFT code, with a search for lower electronic states, 3 runs (111 to 113 atoms): 299 to 518 s each on 16 vCPUs (AMD EPYC, Intel Xeon).", "optB88-vdW single point on a slab in our DFT code, with a search for lower electronic states, 3 runs (111 to 113 atoms): 70 to 101 s each on 16 vCPUs (AMD EPYC).", "RPBE single point on a slab in our DFT code, with a search for lower electronic states, 3 runs (111 to 113 atoms): 49 to 89 s each on 16 vCPUs (AMD EPYC).", "rev-vdW-DF2 force constants of an adsorbate by finite differences in our DFT code (113 atoms): 250 s on 16 vCPUs (AMD EPYC)."]}